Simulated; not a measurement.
{"formula": "PdIn", "space_group": "Pm-3m", "property": "Bader charges", "method": {"name": "r²SCAN, with Bader's analysis of the density", "program": "our DFT code", "known_error": "In our tests on over 100 crystals, our DFT code's and VASP's mean charges of an element differed by 0.01 e in the median, and by about 0.3 e at most, in perchlorates, where our DFT code's match a calculation with all the electrons."}, "notes": ["A Bader charge is not an oxidation state: in a salt it's usually smaller, and in an alloy it also counts how the atoms share the space.", "Our own script averages the atoms' charges, and gives any maximum of the density on a bond between two like atoms of a non-metal or metalloid to those atoms.", "Electrons between the atoms, as in an electride, count as an atom's unless the density has a maximum there.", "The remaining notes are on the crystal's structure and ground state.", "A real form can lie above another if it is made at high pressure or temperature. DFT can also misrank two forms, as r²SCAN puts rutile above anatase, and hcp Co above bcc."], "caution": "The crystal's structure or ground state is in some doubt; see the notes after the results.", "structure": {"cell": {"a": 3.267}, "sites": [["Pd", "1a", 0, 0, 0], ["In", "1b", 0.5, 0.5, 0.5]], "relaxed_in": "r²SCAN", "starting_structure": "a calculated one from the Materials Project"}, "values": {"mean_charges_e": {"Pd": -0.62, "In": 0.62}, "mean_basin_volumes_Å3": {"Pd": 18.5, "In": 16.4}}, "ground_state": {"method": "r²SCAN", "program": "our DFT code", "energy_above_hull_meV_per_atom": 6, "magnetic_order": "none"}, "notes_on_the_results": {"notes": ["The remaining notes are on the crystal's structure and ground state.", "Another structure of this formula, one built by analogy with a form of PdAl, in space group P2_13, lies 6 meV per atom below the crystal."]}, "run_times": {"this_property": ["Our DFT code, r²SCAN single point with Bader charges (2 atoms, 6,912 k-points): 6 s on 4 vCPUs (AMD EPYC)."]}}